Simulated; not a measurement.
{"material": "amorphous SiO₂/largely crystalline HfO₂ with an oxide layer of W, at 3.6×10¹⁴ cations/cm²", "family": "thinner and thicker dipole layers between amorphous silica and largely crystalline hafnia", "design": {"dopant": "W", "codopant": null, "share": 50, "cations": 4}, "added_cations_1e14_per_cm2": {"W": 3.63}, "method": "Learned potentials made this structure. NEP89 quenched the two films, and PET-MAD relaxed them, and then, with every mass set to 25 u, melted the middle of the stack at 5000 K, held it at 3200 K for 4.5 ps, cooled it to 1400 K in 9 ps and then to 100 K, and relaxed it. r²SCAN at 500 eV (PAW, Γ point, dipole correction) then relaxed it for up to 12 steps, towards 0.12 eV/Å. Atoms tagged 0 stayed where the potentials put them, and those tagged 2 moved as one body. The undoped stacks' and crystalline oxides' values were calculated beforehand in the DFT code, with the same PAW files. A threshold shift is the vacuum step of a blank, which is the same stack with a layer of HfO₂, less this stack's. The blank's layer has as many cations as this one. What HSE06 adds to the blank is taken from a blank with eight. No cell was tested for whether bonds still join the silica to the hafnia.", "check_against_measurements": "At this dose the method failed its check. With La, Al and Y, mean shifts from the blank were 0.165 V off, where predicting no shift gives 0.166, though the three came out in the measured order. From the stack with no layer, which wasn't the check's zero, they were 0.05 V off. The measured values were interpolated or scaled from other doses, and the other elements and quantities are unchecked at this one. No measured shift was compared for W.", "limits": "There is no silicon channel, gate metal or fixed charge, and the layer was put at the interface by hand. The potentials have no explicit long-range electrostatics. PET-MAD's energies favour large dipoles more than r²SCAN's do, so it probably exaggerates differences between layers. The slab's free faces can set its gap. The melt's height is fixed by an assumed volume for each oxide, which the added thickness mostly repeats.", "note": "This is one small glass. Its step scatters from glass to glass by 0.6 to 1.2 V, depending on the layer, so only the mean of many is a prediction. A state's shares are as the DFT code divides it among the atoms, and another division would give other shares.", "zero_of_the_shifts": "The blank only adds HfO₂ to HfO₂, which should shift nothing, yet its vacuum step lies 0.21 ± 0.05 V from that of the stack with no layer, for an unknown cause. So the zero of these shifts is unsure by about that much, and those from the blank were mostly more negative than the measured ones. This layer's mean shift is negative from the blank and positive from the stack with no layer, so the calculation doesn't show which way it moves a threshold.", "threshold_shift_of_all_cells_V": {"mean": -0.189, "standard_error": 0.075, "cells": 126, "mean_from_the_stack_with_no_layer": 0.023}, "r2SCAN": {"vacuum_step_hafnia_less_silica_eV": -1.901, "slab_gap_eV": 2.816, "highest_filled_state_shares": {"Si": 0.0, "O": 0.94, "Hf": 0.06, "W": 0.0}, "lowest_empty_state_shares": {"Si": 0.0, "O": 0.4, "Hf": 0.09, "W": 0.51}, "threshold_shift_V": 1.299, "largest_force_left_eV_per_angstrom": 0.099, "dopants": {"W": {"effective_coordination_number": 4.22, "oxygen_bond_angstrom": 1.821, "share_of_its_oxygens_on_Si": 0.11, "share_of_its_oxygens_on_Hf": 0.78}}, "Si_O_Si_bridges": 44, "oxygens_on_one_Si": 8, "O_O_bonds": 0}, "structure_from_the_learned_potentials": {"cell_angstrom": [10.5, 10.5, 29.0], "elements": "Si Si O O O O O Si O O Si O O O Si O O O Si O O Si Si O O O O Si O O O O Si O Si O Si O Si O O O O O Si O Si Si Si O O Si Si O O O O O O Si O O O O O Si O Si Si O Si O O O O Hf O Hf Hf Hf O O O O O O Hf Hf Hf O O O Hf Hf Hf O O O O O Hf O O O O Hf Hf O O Hf O Hf O O O Hf Hf O O O Hf Hf O O Hf O Hf Hf O Hf O Hf O O O O O O O O O O O O O W O W O O O O O O W W O O O O", "tags": "0001110101000000110010010001101100011110110111111000000001011011000101102221221221121121121221121121222211112222121212121211112221221111111122221111111111111111", "positions_angstrom": [[7.484, 8.54, 6.385], [7.099, 0.85, 6.374], [1.597, 6.34, 6.043], [6.07, 1.385, 12.054], [5.207, 4.906, 12.651], [8.467, 0.282, 11.598], [4.735, 9.194, 9.052], [3.826, 8.66, 11.725], [6.748, 2.186, 5.507], [10.005, 2.875, 11.557], [2.865, 2.581, 6.51], [6.34, 3.605, 7.618], [8.898, 7.745, 6.432], [1.711, 3.65, 6.073], [1.023, 4.974, 6.684], [5.766, 0.5, 7.273], [2.678, 5.165, 12.95], [5.19, 7.764, 11.553], [5.43, 6.338, 6.149], [4.28, 2.982, 5.87], [7.72, 2.599, 10.398], [6.027, 9.98, 8.524], [9.657, 0.68, 8.204], [9.508, 4.61, 9.738], [5.428, 6.012, 7.764], [2.886, 7.628, 8.0], [1.308, 4.886, 8.286], [3.801, 4.172, 12.203], [1.735, 2.772, 10.315], [9.919, 5.189, 6.492], [6.658, 0.276, 9.752], [8.129, 4.545, 12.157], [6.574, 5.019, 8.4], [10.076, 2.051, 8.998], [5.82, 3.424, 6.077], [0.546, 0.54, 11.033], [7.242, 1.146, 10.962], [3.78, 2.563, 12.641], [2.703, 6.623, 13.757], [6.456, 7.503, 5.719], [4.074, 1.526, 10.275], [0.509, 6.329, 10.822], [7.07, 8.876, 7.933], [9.861, 6.442, 13.184], [8.778, 3.725, 10.912], [6.439, 5.075, 9.993], [9.829, 7.112, 11.702], [4.461, 1.27, 11.845], [9.76, 10.046, 10.919], [3.097, 2.569, 8.109], [2.08, 8.963, 5.914], [1.762, 10.338, 6.744], [2.645, 7.499, 6.395], [8.332, 1.097, 7.394], [2.472, 10.2, 8.188], [7.482, 9.965, 5.573], [10.321, 6.966, 8.443], [2.784, 8.689, 10.458], [4.007, 6.961, 5.706], [0.245, 5.649, 9.369], [4.056, 10.23, 12.212], [2.395, 1.121, 5.989], [9.468, 9.985, 9.305], [3.756, 4.123, 10.546], [0.201, 0.15, 7.073], [9.241, 6.435, 7.322], [7.943, 5.784, 8.013], [0.354, 2.035, 10.466], [3.154, 8.936, 8.922], [2.899, 7.906, 12.813], [3.214, 2.789, 9.713], [5.884, 4.93, 5.421], [5.613, 4.151, 21.563], [5.615, 7.652, 21.556], [8.14, 0.658, 21.757], [5.154, 0.474, 19.531], [8.137, 7.656, 21.754], [4.356, 0.651, 23.14], [0.61, 0.32, 19.184], [9.606, 4.154, 23.152], [2.886, 7.648, 21.747], [6.801, 5.759, 19.818], [1.596, 6.002, 19.995], [0.366, 0.664, 21.558], [4.682, 3.895, 15.1], [1.308, 2.104, 16.714], [4.358, 4.149, 23.145], [8.782, 5.034, 14.048], [6.049, 2.902, 16.242], [5.646, 2.403, 23.52], [4.286, 9.071, 19.432], [0.362, 4.151, 21.569], [9.606, 7.654, 23.141], [6.542, 6.25, 11.586], [5.62, 4.03, 19.419], [3.207, 2.397, 23.574], [8.696, 1.766, 16.516], [7.151, 3.942, 14.914], [0.398, 9.406, 23.503], [6.841, 2.425, 19.941], [1.774, 9.402, 22.036], [0.364, 7.65, 21.558], [2.89, 0.654, 21.749], [3.207, 9.399, 23.561], [7.173, 3.982, 17.829], [2.862, 2.712, 18.163], [0.415, 4.339, 19.418], [4.242, 2.412, 19.738], [8.456, 5.909, 23.573], [9.61, 0.655, 23.143], [5.617, 0.661, 21.561], [1.77, 2.401, 22.048], [8.78, 5.791, 16.096], [5.646, 9.402, 23.507], [7.011, 6.264, 13.755], [7.022, 5.904, 22.045], [8.178, 1.684, 18.552], [8.138, 4.155, 21.766], [3.642, 0.68, 17.815], [3.208, 5.904, 23.571], [2.732, 7.556, 19.36], [7.025, 9.406, 22.044], [1.553, 2.2, 19.699], [8.297, 7.05, 11.156], [1.624, 8.733, 16.076], [6.165, 1.154, 17.768], [4.355, 7.649, 23.135], [1.77, 5.899, 22.048], [8.459, 9.405, 23.572], [5.909, 7.722, 19.428], [0.397, 5.906, 23.519], [7.022, 2.405, 22.05], [9.188, 0.159, 19.127], [3.226, 9.784, 15.474], [1.652, 9.322, 19.921], [5.553, 9.1, 16.856], [4.653, 3.608, 17.614], [0.088, 0.642, 14.647], [6.132, 5.887, 16.379], [10.047, 3.472, 14.694], [8.458, 2.404, 23.579], [5.646, 5.903, 23.512], [0.398, 2.401, 23.522], [2.887, 4.15, 21.763], [7.446, 7.45, 18.007], [10.327, 1.981, 15.686], [9.623, 2.904, 18.92], [7.969, 5.777, 17.676], [2.345, 7.696, 17.466], [9.424, 5.588, 18.696], [5.397, 1.167, 15.289], [0.73, 10.0, 17.334], [4.378, 6.395, 19.224], [10.184, 8.695, 11.663], [4.624, 10.472, 16.404], [5.599, 5.44, 14.746], [1.802, 4.317, 18.061], [6.69, 9.585, 19.916], [1.585, 7.111, 14.818], [4.155, 6.549, 14.601]]}, "structure_after_r2SCAN": {"cell_angstrom": [10.5, 10.5, 29.0], "elements": "Si Si O O O O O Si O O Si O O O Si O O O Si O O Si Si O O O O Si O O O O Si O Si O Si O Si O O O O O Si O Si Si Si O O Si Si O O O O O O Si O O O O O Si O Si Si O Si O O O O Hf O Hf Hf Hf O O O O O O Hf Hf Hf O O O Hf Hf Hf O O O O O Hf O O O O Hf Hf O O Hf O Hf O O O Hf Hf O O O Hf Hf O O Hf O Hf Hf O Hf O Hf O O O O O O O O O O O O O W O W O O O O O O W W O O O O", "tags": "0001110101000000110010010001101100011110110111111000000001011011000101102221221221121121121221121121222211112222121212121211112221221111111122221111111111111111", "positions_angstrom": [[7.484, 8.54, 6.385], [7.099, 0.85, 6.374], [1.597, 6.34, 6.043], [6.104, 1.344, 12.025], [5.306, 4.797, 12.597], [8.506, 0.268, 11.606], [4.735, 9.194, 9.052], [3.888, 8.582, 11.691], [6.748, 2.186, 5.507], [10.029, 2.876, 11.52], [2.865, 2.581, 6.51], [6.34, 3.605, 7.618], [8.898, 7.745, 6.432], [1.711, 3.65, 6.073], [1.023, 4.974, 6.684], [5.766, 0.5, 7.273], [2.767, 5.036, 12.849], [5.259, 7.706, 11.504], [5.43, 6.338, 6.149], [4.28, 2.982, 5.87], [7.745, 2.557, 10.358], [6.027, 9.98, 8.524], [9.657, 0.68, 8.204], [9.526, 4.603, 9.694], [5.428, 6.012, 7.764], [2.886, 7.628, 8.0], [1.308, 4.886, 8.286], [3.906, 4.063, 12.138], [1.779, 2.755, 10.321], [9.919, 5.189, 6.492], [6.689, 0.236, 9.754], [8.156, 4.52, 12.071], [6.574, 5.019, 8.4], [10.076, 2.051, 8.998], [5.82, 3.424, 6.077], [0.578, 0.533, 11.016], [7.282, 1.114, 10.944], [3.822, 2.47, 12.591], [2.815, 6.46, 13.681], [6.456, 7.503, 5.719], [4.081, 1.423, 10.24], [0.552, 6.311, 10.801], [7.07, 8.876, 7.933], [9.909, 6.381, 13.143], [8.8, 3.696, 10.837], [6.469, 5.047, 9.989], [9.878, 7.093, 11.682], [4.502, 1.178, 11.805], [9.798, 10.034, 10.918], [3.097, 2.569, 8.109], [2.08, 8.963, 5.914], [1.762, 10.338, 6.744], [2.645, 7.499, 6.395], [8.332, 1.097, 7.394], [2.472, 10.2, 8.188], [7.482, 9.965, 5.573], [10.321, 6.966, 8.443], [2.805, 8.649, 10.46], [4.007, 6.961, 5.706], [0.259, 5.648, 9.351], [4.126, 10.142, 12.194], [2.395, 1.121, 5.989], [9.482, 9.986, 9.308], [3.869, 4.029, 10.491], [0.201, 0.15, 7.073], [9.241, 6.435, 7.322], [7.943, 5.784, 8.013], [0.391, 2.027, 10.446], [3.154, 8.936, 8.922], [3.021, 7.786, 12.798], [3.253, 2.719, 9.7], [5.884, 4.93, 5.421], [5.786, 3.794, 21.28], [5.788, 7.294, 21.273], [8.314, 0.3, 21.474], [5.333, 0.123, 19.261], [8.311, 7.298, 21.471], [4.53, 0.294, 22.857], [0.702, 0.051, 18.982], [9.779, 3.796, 22.869], [3.06, 7.291, 21.464], [6.951, 5.383, 19.488], [1.764, 5.645, 19.716], [0.539, 0.307, 21.276], [4.83, 3.672, 14.934], [1.572, 1.885, 16.338], [4.531, 3.792, 22.863], [8.927, 4.869, 13.939], [6.224, 2.601, 15.944], [5.82, 2.046, 23.237], [4.426, 8.756, 19.204], [0.535, 3.794, 21.286], [9.78, 7.297, 22.858], [6.621, 6.208, 11.575], [5.82, 3.604, 19.136], [3.38, 2.04, 23.292], [8.938, 1.423, 16.212], [7.284, 3.748, 14.702], [0.571, 9.049, 23.22], [7.052, 2.034, 19.659], [1.948, 9.045, 21.753], [0.538, 7.293, 21.275], [3.064, 0.297, 21.467], [3.381, 9.042, 23.278], [7.382, 3.582, 17.577], [3.047, 2.355, 17.863], [0.641, 3.943, 19.149], [4.438, 2.041, 19.477], [8.63, 5.552, 23.291], [9.783, 0.298, 22.86], [5.79, 0.304, 21.278], [1.944, 2.044, 21.766], [8.924, 5.498, 15.968], [5.819, 9.045, 23.225], [7.107, 6.15, 13.746], [7.196, 5.546, 21.762], [8.36, 1.305, 18.218], [8.311, 3.797, 21.483], [3.849, 0.326, 17.533], [3.381, 5.547, 23.288], [2.856, 7.25, 19.088], [7.198, 9.049, 21.761], [1.781, 1.897, 19.459], [8.351, 7.039, 11.129], [1.745, 8.571, 15.841], [6.353, 0.798, 17.472], [4.528, 7.291, 22.852], [1.943, 5.541, 21.765], [8.632, 9.048, 23.289], [6.033, 7.403, 19.133], [0.57, 5.549, 23.237], [7.196, 2.048, 21.768], [9.294, -0.238, 18.855], [3.422, 9.497, 15.239], [1.776, 9.024, 19.644], [5.745, 8.747, 16.619], [4.843, 3.214, 17.359], [0.327, 0.448, 14.273], [6.258, 5.584, 16.343], [10.2, 3.272, 14.478], [8.632, 2.047, 23.296], [5.819, 5.546, 23.229], [0.572, 2.044, 23.24], [3.06, 3.793, 21.48], [7.707, 7.15, 17.861], [10.551, 1.735, 15.374], [9.911, 2.409, 18.627], [8.12, 5.441, 17.557], [2.453, 7.524, 17.221], [9.593, 5.15, 18.532], [5.608, 0.858, 15.01], [0.886, 9.879, 17.076], [4.505, 6.119, 18.926], [10.226, 8.682, 11.663], [4.857, 10.147, 16.139], [5.716, 5.256, 14.67], [2.031, 3.98, 17.803], [6.849, 9.24, 19.639], [1.644, 6.895, 14.689], [4.244, 6.342, 14.565]]}, "run_times": ["melt and quench of 2 cells with the learned potential PET-MAD, 64 runs (160 atoms): 2,167 to 4,503 s each on 4 vCPUs (AMD EPYC, Intel Xeon).", "r²SCAN relaxation, 128 runs (160 atoms): 120 to 863 s each on 16 vCPUs (AMD EPYC, Intel Xeon).", "HSE06 single point, 4 runs (160 atoms): 440 to 1,287 s each on 16 vCPUs (AMD EPYC, Intel Xeon)."]}